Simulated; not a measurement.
{"title": "Dissociative adsorption, on bare Ni(111): MoCl₅ dissociates at its bond to Cl", "sort": "dissociative adsorption", "process": "Steps of this sort occur in chemical vapour and atomic layer deposition. These molecules and this surface are one of many combinations that were calculated for comparison, and need not be a working process.", "equation": "MoCl₅ → MoCl₄* + Cl*", "notation": "A star marks what is bound to the surface.", "surface": "bare Ni(111)", "molecules": ["MoCl₅, molybdenum pentachloride"], "series": [{"series": "on several surfaces: MoCl₅ dissociates at its bond to Cl", "what_changes": "the surface", "here": "bare Ni(111)"}, {"series": "on bare Ni(111): MCl₅ dissociates at its bond to Cl", "what_changes": "the central atom M", "here": "Mo"}, {"series": "on bare Ni(111): a precursor of Mo dissociates at its bond to Cl", "what_changes": "the rest of the precursor", "here": "MoCl₅"}], "method": {"slab": "The slab was cut from the bulk crystal, with 4 atomic layers. The lowest 2 are held at the bulk's places. The cell has r²SCAN+rVV10's own lattice constants. For this record DFT relaxed all but the 32 held atoms of the slab's 64 (Ni₆₄), in a periodic cell of 9.80 by 9.80 Å at 120° (0.83 nm²) that is 27.5 Å high.", "dft": "Plane-wave PAW DFT in our DFT code, with a cutoff of 510 eV (around which the plane waves fade out), a 3×3 mesh of k-points shifted from Γ by 0.5 and 0.5 of a step, Gaussian smearing of 0.2 eV and a dipole correction. Each gas is one molecule in a box, at the same cutoff. Structures were converged on r²SCAN+rVV10's own forces, to 0.03 eV/Å unless a doubt says otherwise, by our optimiser, in which a learned potential only chooses the next point. Each energy is then a single point with a search for lower electronic states, magnetic ones included. That search keeps the metal's magnetic order.", "search": "Paths were searched with the potential PET-MAD (PET-MAD-S 1.6, learned from r²SCAN without spin), with D3(BJ) added. From 6 choices of reacting atoms it relaxed 214 poses with the bonds half made, tried to climb from 32 of them to saddles, and drove the bonds from 20 other starts, and found 51 paths, repeats included. The choices were of these sorts: over one Ni atom; with the molecule's Mo brought to a Ni atom bonded to nine Ni, and its Cl to a Ni atom bonded to nine Ni; with only the ligand brought to a Ni atom bonded to nine Ni. A second learned potential made 179 further searches for saddles and relaxed 200 poses of the adsorbed gas. 11 of the lowest paths were then tried in DFT. The record gives one that runs downhill from the gas if there is one, and otherwise the lowest, preferring those without side reactions. Each saddle has a negative curvature in DFT, and was followed down on both sides. A lower path, or another reaction altogether, may exist. Any barrier between the gas and the path's start wasn't searched for in DFT.", "zero_point_terms": "They are harmonic, from the vibrations of 7 atoms at and around the reacting bonds, with all the others held. Each is for r²SCAN+rVV10's own states, and needn't suit a method whose value is between others.", "warnings": "The optimiser's points go through the program's interface for dynamics, which can warn of a trajectory's energy whenever the search jumps to an unrelated structure. A real change of electronic state at a given structure shows against its single point, and is then listed as a doubt."}, "known_errors": ["This sort of step missed our check against measurements. Against 10 barriers from the gas to the dissociation of H₂, CH₄ and NH₃ on elemental metals, derived from experiments, r²SCAN+rVV10 was off by 0.34 eV on average (55% of their mean size), and too low in 9. Of 24 differences over 0.3 eV between those cases, r²SCAN+rVV10 had the right sign in 24, and was off by 0.26 eV (35%) on average. Most of the references are for a rigid face, where ours relaxes. That of H₂ on Ru is on the way in from the gas, where ours is a later saddle. No precursor was checked.", "In 97 random steps of this kind, searched with one potential, a second search with twice the tries found a path more than 0.1 eV lower, or one with no barrier, in 16, where barriers averaged 0.9 eV. Three slower ones hadn't ended, and neither search can find a mechanism that wasn't among its routes.", "On our structures, mostly of non-metals, VASP's single points repeated 133 of r²SCAN+rVV10's barriers to 0.008 eV on average (1% of their mean size), and 159 reaction energies to 0.012 eV (1%). A finer k-mesh moved such values by under 0.01 eV on average (under 1%), and by 0.17 eV at most.", "Energies are electronic ones, extrapolated to no smearing, with no zero-point, thermal or entropy terms and no spin–orbit coupling. They hold for this slab and coverage, and the slab's size wasn't varied for this case."], "reacting_bonds": {"site_and_mechanism": "with only the ligand brought to a Ni atom bonded to nine Ni", "bonds_to_break": ["Mo65–Cl66"], "pairs_that_the_search_drew_together": ["Cl66–Ni51"]}, "outcome": "One saddle was found on the path.", "values": [{"quantity": "barrier", "definition": "The energy of the saddle less that of intermediate 1.", "eV": {"r²SCAN+rVV10": 0.08, "rev-vdW-DF2": 0.12, "RPBE": 0.09}, "agreement": "The slab's 2 methods with dispersion span 0.04 eV.", "zero_point_term_to_add_eV": {"r²SCAN+rVV10": -0.01}}, {"quantity": "saddle's energy from the gas", "definition": "The energy of the saddle less that of the reactants apart. It's negative where the saddle lies below the gas's level.", "eV": {"r²SCAN+rVV10": -4.74, "rev-vdW-DF2": -3.62, "RPBE": -1.54}, "agreement": "The slab's 2 methods with dispersion agree on the sign, and span 1.12 eV, or 24% of r²SCAN+rVV10's value. RPBE, without dispersion, has the same sign as r²SCAN+rVV10.", "zero_point_term_to_add_eV": {"r²SCAN+rVV10": 0.0}}, {"quantity": "reverse barrier", "definition": "The energy of the saddle less that of the path's end.", "eV": {"r²SCAN+rVV10": 0.19, "rev-vdW-DF2": 0.19, "RPBE": 0.01}, "agreement": "The slab's 2 methods with dispersion span 0.00 eV, or 0% of r²SCAN+rVV10's value.", "zero_point_term_to_add_eV": {"r²SCAN+rVV10": 0.0}}, {"quantity": "adsorption energy", "definition": "The energy of intermediate 1 less that of the reactants apart. It's negative where the gas binds, before it reacts. Only places near the reacting sites were searched.", "eV": {"r²SCAN+rVV10": -4.82, "rev-vdW-DF2": -3.74, "RPBE": -1.63}, "agreement": "The slab's 2 methods with dispersion agree on the sign, and span 1.08 eV, or 22% of r²SCAN+rVV10's value. RPBE, without dispersion, has the same sign as r²SCAN+rVV10.", "zero_point_term_to_add_eV": {"r²SCAN+rVV10": 0.0}}, {"quantity": "reaction energy", "definition": "The energy of the path's end less that of the reactants apart. It's negative where the step releases energy. The product is the minimum in which this path ends, and may not be the lowest.", "eV": {"r²SCAN+rVV10": -4.93, "rev-vdW-DF2": -3.81, "RPBE": -1.56}, "agreement": "The slab's 2 methods with dispersion agree on the sign, and span 1.12 eV, or 23% of r²SCAN+rVV10's value. RPBE, without dispersion, has the same sign as r²SCAN+rVV10.", "zero_point_term_to_add_eV": {"r²SCAN+rVV10": 0.0}}, {"quantity": "reaction energy to the lowest product found", "definition": "The same equation's energy, to the lowest product of a separate search over sites and conformers, which a learned potential proposed and DFT relaxed. No path to that product was calculated. This case's series take this value. Its route or site, before it relaxed: over one Ni atom. In it Mo65 is bonded to Ni60, Cl70, Cl69, Cl66, Cl68, Ni55 and Ni56; Cl67 is bonded to Ni51, Ni62 and Ni63.", "eV": {"r²SCAN+rVV10": -5.46, "rev-vdW-DF2": -4.08, "RPBE": -1.77}, "agreement": "The slab's 2 methods with dispersion agree on the sign, and span 1.38 eV, or 25% of r²SCAN+rVV10's value. RPBE, without dispersion, has the same sign as r²SCAN+rVV10."}], "rate_constants": {"about": "log₁₀ of rates in s⁻¹ over one saddle at one site, by harmonic transition-state theory. Each takes its method's energies, and r²SCAN+rVV10's quantum vibrations of the atoms that the zero-point terms cover, with those under 50 cm⁻¹ raised to that. The spread is that of the methods with dispersion. It isn't the whole error, since tunnelling, other paths, anharmonic motion and the other atoms' entropy are left out. None is given where a barrier is too low for the theory, or from a molecule that the method binds by under 3kT. They haven't been checked against measurements, and aren't rates of growth or etching.", "tables": [{"of": "From intermediate 1 over the saddle. The molecule can desorb instead, so this doesn't rank gases by how readily they react.", "rates": [{"celsius": 100, "log10_per_second": {"r²SCAN+rVV10": 11.4, "rev-vdW-DF2": 10.9, "RPBE": 11.3}, "spread_in_decades": 0.5}, {"celsius": 200, "log10_per_second": {"r²SCAN+rVV10": 11.7, "rev-vdW-DF2": 11.2, "RPBE": 11.5}, "spread_in_decades": 0.5}, {"celsius": 300, "log10_per_second": {"r²SCAN+rVV10": 11.8, "rev-vdW-DF2": 11.5, "RPBE": 11.7}, "spread_in_decades": 0.3}, {"celsius": 400, "log10_per_second": {"r²SCAN+rVV10": 11.9, "rev-vdW-DF2": 11.6, "RPBE": 11.8}, "spread_in_decades": 0.3}]}, {"of": "Backwards from the path's end over the saddle.", "rates": [{"celsius": 100, "log10_per_second": {"r²SCAN+rVV10": 9.6, "rev-vdW-DF2": 9.6, "RPBE": null}, "spread_in_decades": 0.0}, {"celsius": 200, "log10_per_second": {"r²SCAN+rVV10": 10.1, "rev-vdW-DF2": 10.1, "RPBE": null}, "spread_in_decades": 0.0}, {"celsius": 300, "log10_per_second": {"r²SCAN+rVV10": 10.5, "rev-vdW-DF2": 10.5, "RPBE": null}, "spread_in_decades": 0.0}, {"celsius": 400, "log10_per_second": {"r²SCAN+rVV10": 10.7, "rev-vdW-DF2": 10.7, "RPBE": null}, "spread_in_decades": 0.0}]}]}, "notes": ["Where two minima follow each other on the path, the saddle between them wasn't located. They can differ in conformation or in bonding.", "In the potential, 3 of the 51 paths that were found reached the product with no saddle."], "states": {"about": "All of these are r²SCAN+rVV10's, unless a key names another method. An atom's number is its place in the cell, and a bonded neighbour is any atom within about 1.3 times the sum of the covalent radii, which at a saddle can be a mere contact. Energies count from the surface before the step, with any arriving gas far away. An imaginary wavenumber is from DFT's curvature along a direction that the optimiser's model gave, so its size is a lower limit. Atoms' moments are Hirshfeld's. Where a molecule has no bound empty level, its LUMO is a state of its box. A d band's centre is taken from 10 eV below the Fermi level to 5 eV above. The dipole is the whole cell's, and is positive where its positive end is on top.", "in_order": [{"state": "the surface before the step", "is": "a minimum", "bonded_neighbours_Å": {"Ni51": "9 Ni at 2.44 to 2.45"}, "bader_charges_e": {"Ni51": -0.03}, "moments_muB": {"cell": 50.64, "Ni51": 0.81}, "work_function_eV": 4.99, "d_band_centres_from_the_fermi_level_eV": {"Ni51": -1.93}, "cell's_moment_by_method_muB": {"r²SCAN+rVV10": 50.6, "rev-vdW-DF2": 41.1, "RPBE": 41.9}, "dipole_e_Å": 0.0}, {"state": "the arriving gas", "is": "a molecule of MoCl₅", "lengths_Å": {"Mo65–Cl66": 2.24}, "bonded_neighbours_Å": {"Mo65": "Cl70 2.22, Cl69 2.23, Cl66 2.24, Cl68 2.31, Cl67 2.31", "Cl66": "Mo65 2.24"}, "bader_charges_e": {"Mo65": 2.08, "Cl66": -0.39}, "moments_muB": {"molecule": 1.0, "Mo65": 0.79}, "homo_lumo_gap_eV": {"r²SCAN+rVV10": 0.49}}, {"state": "the path's start", "is": "a minimum", "energy_eV": -4.64, "lengths_Å": {"Mo65–Cl66": 2.5, "Cl66–Ni51": 2.37}, "other_bonds_since_the_reactants": "Ni49–Cl69, Ni50–Mo65, Ni54–Cl67, Ni55–Cl66, Ni61–Cl69, Ni62–Cl68 and Ni64–Cl69 formed"}, {"state": "intermediate 1", "is": "a minimum", "energy_eV": -4.82, "lengths_Å": {"Mo65–Cl66": 2.57, "Cl66–Ni51": 2.34}, "bonded_neighbours_Å": {"Ni51": "Cl66 2.34, 9 Ni at 2.43 to 2.50", "Mo65": "Cl70 2.33, Cl69 2.43, Cl67 2.44, Cl66 2.57, Cl68 2.57, Ni50 2.39, Ni49 2.79, Ni54 2.80", "Cl66": "Ni51 2.34, Ni55 2.35, Mo65 2.57"}, "bader_charges_e": {"Ni51": 0.13, "Mo65": 1.5, "Cl66": -0.53, "sum over the atoms from the gas": -1.12}, "moments_muB": {"cell": 52.22, "Ni51": 0.78, "Mo65": 1.72, "Cl66": 0.08}, "work_function_eV": 5.91, "dipole_e_Å": -0.42, "other_bonds_since_the_reactants": "Ni49–Mo65, Ni49–Cl69, Ni50–Mo65, Ni54–Mo65, Ni54–Cl67, Ni55–Cl66, Ni61–Cl68 and Ni62–Cl68 formed"}, {"state": "the saddle", "is": "a saddle", "energy_eV": -4.74, "lengths_Å": {"Mo65–Cl66": 3.03, "Cl66–Ni51": 2.32}, "imaginary_wavenumber_per_cm": 74, "bonded_neighbours_Å": {"Ni51": "Cl66 2.32, 9 Ni at 2.44 to 2.48", "Mo65": "Cl70 2.31, Cl69 2.36, Cl67 2.43, Cl68 2.57, Ni50 2.34, Ni54 2.81, Ni49 2.84", "Cl66": "Ni51 2.32, Ni55 2.32, Ni56 2.44"}, "bader_charges_e": {"Ni51": 0.13, "Mo65": 1.48, "Cl66": -0.53, "sum over the atoms from the gas": -1.14}, "moments_muB": {"cell": 52.04, "Ni51": 0.78, "Mo65": 1.64, "Cl66": 0.07}, "work_function_eV": 5.74, "dipole_e_Å": -0.35, "other_bonds_since_the_reactants": "Ni49–Mo65, Ni49–Cl69, Ni50–Mo65, Ni54–Mo65, Ni54–Cl67, Ni55–Cl66, Ni56–Cl66, Ni61–Cl68 and 1 more formed"}, {"state": "the path's end", "is": "a minimum", "energy_eV": -4.93, "lengths_Å": {"Mo65–Cl66": 4.08, "Cl66–Ni51": 2.34}, "bonded_neighbours_Å": {"Ni51": "Cl66 2.34, 9 Ni at 2.42 to 2.49", "Mo65": "Cl70 2.28, Cl67 2.43, Cl69 2.45, Cl68 2.72, Ni50 2.34, Ni61 2.59, Ni49 2.68", "Cl66": "Ni56 2.24, Ni55 2.33, Ni51 2.34"}, "bader_charges_e": {"Ni51": 0.15, "Mo65": 1.32, "Cl66": -0.49, "sum over the atoms from the gas": -1.32}, "moments_muB": {"cell": 51.75, "Ni51": 0.81, "Mo65": 1.52, "Cl66": 0.08}, "work_function_eV": 5.31, "dipole_e_Å": -0.15, "other_bonds_since_the_reactants": "Ni49–Mo65, Ni49–Cl69, Ni50–Mo65, Ni54–Cl67, Ni55–Cl66, Ni56–Cl66, Ni57–Cl68, Ni60–Cl68 and 3 more formed"}]}, "structures": {"about": "Positions in Å of the reacting groups and the atoms that hold them, with the vacuum along +z. The slab is periodic in its plane, so two bonded atoms may be printed a cell apart. The minima and saddles are r²SCAN+rVV10's.", "the path's start": "Ni49 4.91 -2.84 12.02; Ni50 3.68 -0.70 11.82; Ni51 2.46 1.44 12.04; Ni54 6.14 -0.71 12.09; Ni55 4.90 1.43 12.04; Ni56 3.68 3.57 11.96; Ni57 0.00 -2.84 11.98; Ni60 6.12 3.53 11.95; Ni61 2.45 -2.84 12.01; Ni62 1.22 -0.71 12.09; Ni64 3.68 -4.99 11.98; Mo65 3.68 -0.90 14.16; Cl66 3.67 1.61 14.07; Cl67 6.15 -0.84 14.32; Cl68 1.20 -0.87 14.31; Cl69 3.69 -3.40 14.02; Cl70 3.68 -0.86 16.50", "the saddle": "Ni49 4.91 -2.86 12.09; Ni50 3.69 -0.69 11.86; Ni51 2.44 1.42 12.01; Ni54 6.16 -0.70 12.07; Ni55 4.92 1.43 12.00; Ni56 3.68 3.54 12.01; Ni57 -0.02 -2.85 11.96; Ni60 6.15 3.54 11.95; Ni61 2.44 -2.84 12.03; Ni62 1.22 -0.71 12.05; Ni64 3.68 -4.97 11.97; Mo65 4.26 -0.98 14.12; Cl66 3.68 1.98 13.88; Cl67 6.58 -0.28 14.27; Cl68 1.82 -1.79 14.04; Cl69 4.92 -3.24 14.35; Cl70 3.77 -0.36 16.29", "the path's end": "Ni49 4.93 -2.87 11.98; Ni50 3.66 -0.74 11.94; Ni51 2.46 1.41 12.04; Ni54 6.13 -0.71 12.14; Ni55 4.92 1.42 12.03; Ni56 3.67 3.56 11.99; Ni57 -0.01 -2.80 12.01; Ni60 6.17 3.52 11.99; Ni61 2.45 -2.82 11.94; Ni62 1.22 -0.67 11.98; Ni64 3.71 -5.00 11.98; Mo65 3.59 -1.80 14.03; Cl66 3.69 2.28 13.82; Cl67 5.74 -0.74 14.43; Cl68 1.38 -3.38 13.90; Cl69 4.75 -3.96 14.05; Cl70 2.33 -0.48 15.41"}, "run_times": ["search for the step's paths with the learned potential PET-MAD and D3(BJ) (70 atoms): 2,427 s on 16 vCPUs (AMD EPYC).", "first guesses at the step's saddles with the learned potential PET-MAD and D3(BJ) (70 atoms): 594 s on 16 vCPUs (AMD EPYC).", "searches for saddles and their ends with a learned potential, and not DFT, 3 runs (70 atoms): 27 to 109 s each on one shared H100.", "turning groups about their bonds, with no energies: 2 s on 4 vCPUs (Intel Xeon).", "relaxations with a learned potential, and not DFT, 2 runs (70 atoms): 24 to 47 s each on one shared H100.", "checks of the proposed structures with the learned potential PET-MAD and D3(BJ), 2 runs (70 atoms): 21 to 123 s each on 8 vCPUs (AMD EPYC).", "r²SCAN+rVV10 relaxation in our DFT code, with the learned potential PET-MAD choosing the steps, 9 runs (64 to 70 atoms): 772 to 6,424 s each on 16 vCPUs (AMD EPYC, Intel Xeon).", "r²SCAN+rVV10 single point in our DFT code, with a search for lower electronic states, 13 runs (64 to 70 atoms): 469 to 1,582 s each on 16 vCPUs (AMD EPYC, Intel Xeon).", "r²SCAN+rVV10 relaxation of a molecule in our DFT code, with the learned potential PET-MAD choosing the steps (6 atoms): 71 s on 8 vCPUs (AMD EPYC).", "r²SCAN+rVV10 single point of a molecule in our DFT code, with a search for lower electronic states (6 atoms): 48 s on 8 vCPUs (AMD EPYC).", "r²SCAN+rVV10 search for saddles and their ends in our DFT code, with the learned potential PET-MAD choosing the steps (70 atoms): 30,937 s on 16 vCPUs (Intel Xeon).", "search for the lowest product with the learned potential PET-MAD and D3(BJ) (70 atoms): 481 s on 16 vCPUs (AMD EPYC).", "rev-vdW-DF2 single point in our DFT code, with a search for lower electronic states, 2 runs (64 to 70 atoms): 282 to 597 s each on 16 vCPUs (AMD EPYC, Intel Xeon).", "RPBE single point in our DFT code, with a search for lower electronic states, 2 runs (64 to 70 atoms): 244 to 251 s each on 16 vCPUs (AMD EPYC 9755, Intel Xeon).", "rev-vdW-DF2 single point of a molecule in our DFT code, with a search for lower electronic states (6 atoms): 30 s on 8 vCPUs (AMD EPYC).", "RPBE single point of a molecule in our DFT code, with a search for lower electronic states (6 atoms): 20 s on 8 vCPUs (AMD EPYC).", "rev-vdW-DF2 single points on 3 structures in our DFT code, with a search for lower electronic states (70 atoms): 679 s on 16 vCPUs (Intel Xeon).", "RPBE single points on 3 structures in our DFT code, with a search for lower electronic states (70 atoms): 1,025 s on 16 vCPUs (AMD EPYC 9755).", "r²SCAN+rVV10 force constants by finite differences in our DFT code, 4 runs (64 to 70 atoms): 1,036 to 4,941 s each on 16 vCPUs (AMD EPYC, Intel Xeon).", "r²SCAN+rVV10 force constants by finite differences in our DFT code (6 atoms): 450 s on 8 vCPUs (Intel Xeon)."]}